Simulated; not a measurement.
{"title": "A matched pair for the selective deposition of HfO₂: Hf(MeCp)₂Me(OMe), with Si(nPr)(OMe)₃ as the inhibitor, on Cu(111) and on HfO₂", "precursor": "Hf(MeCp)₂Me(OMe) [methoxo(methyl)bis(methylcyclopentadienyl)hafnium]", "inhibitor": "Si(nPr)(OMe)₃ [trimethoxy(propyl)silane]", "co-reactant": "H₂O [water]", "series": ["Selective deposition: each precursor, after Si(nPr)(OMe)₃ [trimethoxy(propyl)silane], on two surfaces. The first is bare Cu(111), and the second is amorphous HfO₂ with 6.7 OH per nm²", "Selective deposition: Hf(MeCp)₂Me(OMe) [methoxo(methyl)bis(methylcyclopentadienyl)hafnium], after each inhibitor, on two surfaces. The first is bare Cu(111), and the second is amorphous HfO₂ with 6.7 OH per nm²"], "method": "Plane-wave PAW DFT, on periodic slabs. Learned potentials quenched any glass and proposed the poses and paths, and r²SCAN+rVV10 refined the lowest, so it gives the structures, bond lengths and charges. The other functionals' energies are single points on those structures, with hybrids only where the slab has a gap. A lower pose or path may exist, and only a few sorts of first reaction were searched. On a layer those were up to three sorts at what is left of the surface, and one attack on the inhibitor.", "known_errors": "Such calculations failed our test of whether they predict a measured selectivity. A kinetic rule, which we fixed beforehand, turned their energies into a call of growth on one surface, on the other, or with no selectivity. It was right for 22 of 50 published cases (44%), where always saying “no selectivity” is right for 25. Of the 25 selective cases it got 6 and had 3 backwards, and it called 9 of the other 25 selective. Where all the functionals agreed it was right for 19 of 38. On 24 further cases it got 11, as does that same guess. This tests the slabs, the energies and that rule together, and says nothing of any one energy's accuracy. The simpler comparisons of rates that are given here weren't tested themselves, and neither they nor the methods' agreement should be read as a forecast of whether or where a film grows. Each surface is one small, ideal patch, which is taken to stay as it is. A rate is that of the most reactive site that was found, however scarce, so a face with few such sites can seem as reactive as one with many. Steps, grain boundaries, dirt, later reactions, the precursor's decomposition in the gas and the growth of nuclei are left out, so a ratio of first steps' rates isn't a film's selectivity. This method's transition states missed our check against measurements: r²SCAN+rVV10 put 18 of 19, mostly of small molecules on silicon and metals, lower against the gas than experiments do, and was off by 0.38 eV on average (76% of their mean size, or 3.7 decades in a rate at 250 °C), and rev-vdW-DF2 by 0.30 eV (59%). A second check judged r²SCAN+rVV10's mean errors by pass marks that we fixed beforehand. Its measurements are mostly of small molecules, and its desorptions mostly of weakly bound ones, near 200 K. The 55 free-energy barriers to desorption from metals were 22% off, mostly too high, which passes, but is no better than guessing one value for all (rev-vdW-DF2 was 30% off, mostly too low, and misses). Without Au and Ag r²SCAN+rVV10's error is 32%, which would miss. The 31 on bare oxides and graphite were 18% off, which passes (rev-vdW-DF2 was 29% off, and misses). The 20 prefactors of desorption were 1.5 decades off, mostly too high, which only just passes, but is no better than guessing one value for all. The 16 free-energy barriers to a first reaction on metals were 26% off, mostly too low, which misses (rev-vdW-DF2 was 26% off, mostly too low, and misses). The 14 free-energy barriers to a layer's decomposition on metals were 51% off, mostly too high, which misses, and is no better than guessing one value for all (rev-vdW-DF2 was 50% off, and misses). The worst was four times too high, in a perfect layer that left its fragments no free site, and 3 more layers gave no value. The 10 chances that a precursor reacts at a collision were 4.2 decades off, too high in 8, which misses, and is no better than guessing one value for all (rev-vdW-DF2 was 4.0 decades off, too high in 8, and misses). About half of those references are our estimates from the dose that saturates a face, whereas the calculation is for its best site. The 12 chances that H₂ or CH₄ reacts at a collision with a metal were 1.6 decades off, too high in 12, which passes (rev-vdW-DF2 was 1.0 decades off, too high in 10, and passes). The 43 full layers' densities were 27% off, which misses. On metals the outcome was right for 42 of 43 molecules that react on heating, and 18 of 27 that leave whole, which misses. Another 5 of its slowest cases hadn't ended. No rate was checked for a precursor of Mo, Ru or Hf, on a native oxide, or for any precursor on a layer.", "definitions": "Energies are electronic ones, in eV, with no zero-point term. A binding energy, a top and a reaction energy count from the surface and the molecule apart, and are negative where they lie lower. A reaction's top is its highest saddle, or what stands in for one, and its products may lie higher still. Its barrier is that top above the whole molecule's bound state, as it's given. No barrier was searched between that state and the gas or a path's start, so the desorption barrier is taken as the binding's size. A reaction's values are those of the site where its path was followed, and its product may lie lower at another. A table of the fastest reaction's rates takes each method's own fastest at each temperature. But on a layer each reaction's way in from the gas was followed too, and gives the top where it's the harder step. A layer's loss counts from the intact layer, with any co-reactant apart. It's that of one of the better-held molecules, so a weaker one may go sooner, and the last ones later. A method that has no value for it is given r²SCAN+rVV10's in the fates. Those and the uptakes are a freshly dosed layer's, before any co-reactant. A star marks what is bound to the surface, and ·H a molecule or ligand that has taken up a hydrogen.", "rates": {"about": "Rates are by transition-state theory, from each named method's energies on r²SCAN+rVV10's structures, with a value for each temperature. The spread is the range of the methods' logarithms. rev-vdW-DF2 and optB88-vdW are close kin, so their agreement shows little. Gases are ideal, with their translation, rigid rotation, symmetry number and spin. Calculated vibrations are r²SCAN+rVV10's harmonic ones, of the whole molecule and of the surface's light atoms that it engages. A small imaginary one counts as real, and any under 50 cm⁻¹ is raised to that. Estimated vibrations come from a rule of ours, which turns a gas's rigid motions into soft vibrations and is fitted to calculated ones, so their prefactors are only typical ones. On 919 calculated states, most of them outside that fit, it misses the free energy's thermal part by 12% on average (about 13-fold in a rate at 280 °C), and by far more with bulky ligands, so it's shifted to match a like calculated state where there is one. For a bulky precursor that is bonded or reacting on an insulator's layer, that shift instead comes from fits of ours to how tightly its structure is held, made on about 4,000 calculated states. With each face left out in turn, they miss those states' thermal part by 5% on average (about threefold in a rate at 250 °C). They're less sure in the most crowded states, and at a top that is no saddle. Every site is taken to cover 0.2 nm², to match the calculated one, to ignore its neighbours and to trap each molecule that strikes it while it's empty. Desorption follows from that by detailed balance. “At once” marks a constant over kT/h, about 10¹³ s⁻¹, where this theory fails and no spread is given. A reaction's rate is how fast an unreacted site is converted for good, if that were its only reaction. A product can fall back until its by-product leaves, or until a further step uses it up, which is assumed to take a second. Only the time that a site spends unreacted is counted, so a rate can exceed that step's. A layer's group that leaves as a molecule counts as lost only once it's in the gas. An H atom that splits off an arriving molecule on a metal is assumed not to return. The rate includes the wait for a molecule, so it can't exceed the collisions, and methods that all reach that limit may still differ on the barrier. Tunnelling, other conformers and a weakly bound molecule's free gliding are left out, so the spread isn't the whole error. These are single steps on an ideal face, and not rates of growth.", "celsius": [150, 250, 350], "pressures_Pa": {"precursor": 10, "inhibitor": 100, "co-reactant": 100}}, "surfaces": {"Cu(111)": {"is": "bare Cu(111)", "work_function_eV": {"r²SCAN+rVV10": 4.94}}, "HfO₂": {"is": "amorphous HfO₂ with 6.7 OH per nm²", "note": "This is one patch of 1.2 nm² of one glass, whose sites differ from each other and from other patches'.", "slab's_band_edges_from_the_vacuum_eV": {"r²SCAN+rVV10": {"highest_filled": -5.69, "lowest_empty": -1.4}, "HSE06-D3(BJ)": {"highest_filled": -6.39, "lowest_empty": -1.07}}}}, "precursor_on_the_clean_surfaces": {"Cu(111)": {"cell": "1.48 nm², 108 atoms before the gas, 3×3 k-points and 540 eV", "whole_molecule": {"held_by": "no bond or hydrogen bond, going by distances", "shortest_distances_Å": {"its H to the face's Cu": 1.98}, "bader_charge_of_the_bound_molecule_e": 0.03, "binding_energy_eV": {"r²SCAN+rVV10": -1.19, "rev-vdW-DF2": -0.87, "optB88-vdW": -1.08, "spread": "0.32 eV (27%)"}, "vibrations": "calculated", "desorption": {"log10_prefactor_per_second_at_250_C": 18.1, "log10_rate_constant_per_second": {"r²SCAN+rVV10": [4.6, 7.2, 9.0], "rev-vdW-DF2": [8.3, 10.2, 11.5], "optB88-vdW": [5.9, 8.3, 9.8], "spread": [3.7, 3.0, 2.5]}}}, "fastest_reaction_by_r²SCAN+rVV10_at_250_C": {"equation": "Hf(MeCp)₂Me(OMe) → C₁₄H₁₉HfO* + H*, by C–H scission", "doubts": ["Some of these results are doubtful; see the notes after them."], "sort": "scission of one of its C–H bonds", "lengths_at_its_top_Å": {"C–H, parting": 1.7}, "bader_charge_of_the_gas's_atoms_at_its_end_e": -0.62, "reaction_energy_eV": {"r²SCAN+rVV10": -1.23, "rev-vdW-DF2": -0.53, "optB88-vdW": -0.6, "spread": "0.70 eV (57%)"}, "vibrations": "calculated", "log10_prefactor_per_second_at_250_C": 10.9, "notes_on_the_results": {"doubts": ["By r²SCAN+rVV10 at 250 °C its H could return within a second, so its rate holds only if that H is carried off.", "Its reaction energy is that of a lower form of the product, to which no way was calculated."]}}, "other_reactions": [{"equation": "Hf(MeCp)₂Me(OMe) → Hf(MeCp)₂(OMe)* + Me*", "doubts": ["Some of these results are doubtful; see the notes after them."], "notes_on_the_results": {"doubts": ["Its top is a constrained structure, and no saddle.", "At 250 °C its product mostly falls back."]}}]}}, "inhibitor_on_the_clean_surfaces": {"Cu(111)": {"cell": "1.48 nm², 108 atoms before the gas, 3×3 k-points and 540 eV", "whole_molecule": {"held_by": "no bond or hydrogen bond, going by distances", "shortest_distances_Å": {"its O to the face's Cu": 2.24}, "bader_charge_of_the_bound_molecule_e": -0.05, "binding_energy_eV": {"r²SCAN+rVV10": -1.28, "rev-vdW-DF2": -0.89, "optB88-vdW": -1.09, "spread": "0.39 eV (30%)"}, "vibrations": "calculated", "desorption": {"log10_prefactor_per_second_at_250_C": 18.7, "log10_rate_constant_per_second": {"r²SCAN+rVV10": [4.3, 7.1, 8.9], "rev-vdW-DF2": [9.0, 10.9, 12.1], "optB88-vdW": [6.6, 8.9, 10.5], "spread": [4.7, 3.8, 3.2]}}}, "fastest_reaction_by_r²SCAN+rVV10_at_250_C": {"equation": "Si(nPr)(OMe)₃ → C₆H₁₅O₃Si* + H*, by C–H scission", "doubts": ["Some of these results are doubtful; see the notes after them."], "sort": "scission of one of its C–H bonds", "lengths_at_its_top_Å": {"C–H, parting": 1.71}, "bader_charge_of_the_gas's_atoms_at_its_end_e": -0.66, "reaction_energy_eV": {"r²SCAN+rVV10": -0.72, "rev-vdW-DF2": -0.12, "optB88-vdW": -0.22, "spread": "0.60 eV (83%)"}, "vibrations": "calculated and estimated", "log10_prefactor_per_second_at_250_C": 12.2, "notes_on_the_results": {"doubts": ["By r²SCAN+rVV10 at 250 °C its H could return within a second, so its rate holds only if that H is carried off.", "Its reaction energy is that of a lower form of the product, to which no way was calculated."]}}, "other_reactions": [{"equation": "Si(nPr)(OMe)₃ → Si(nPr)(OMe)₂* + OMe*", "doubts": ["Some of these results are doubtful; see the notes after them."], "r²SCAN+rVV10": {"reaction_energy_eV": -0.55}, "notes_on_the_results": {"doubts": ["At 250 °C its product mostly falls back.", "Its reaction energy is that of a lower form of the product, to which no way was calculated."]}}]}, "HfO₂": {"cell": "1.19 nm², 105 atoms before the gas, 1×1 k-points and 540 eV", "whole_molecule": {"held_by": "1 bond between its O and the face's Hf and 1 hydrogen bond between its O and the face's H", "shortest_distances_Å": {"its O to the face's Hf": 2.37, "its O to the face's H": 1.99}, "bader_charge_of_the_bound_molecule_e": 0.01, "binding_energy_eV": {"r²SCAN+rVV10": -1.54, "rev-vdW-DF2": -1.2, "optB88-vdW": -1.58, "HSE06-D3(BJ)": -1.63, "ωB97M-V": -1.67, "spread": "0.47 eV (31%)"}, "vibrations": "calculated", "desorption": {"log10_prefactor_per_second_at_250_C": 20.7, "log10_rate_constant_per_second": {"r²SCAN+rVV10": [3.7, 7.0, 9.2], "rev-vdW-DF2": [7.8, 10.3, 12.0], "optB88-vdW": [3.3, 6.7, 8.9], "HSE06-D3(BJ)": [2.7, 6.2, 8.5], "ωB97M-V": [2.2, 5.7, 8.1], "spread": [5.6, 4.6, 3.9]}}}, "fastest_reaction_by_r²SCAN+rVV10_at_250_C": {"equation": "O–H* + Si(nPr)(OMe)₃ → O–Si(nPr)(OMe)₂* + MeOH", "sort": "exchange of its OMe with the face's O–H", "lengths_at_its_top_Å": {"O–H, parting": 1.24, "Si–O, parting": 1.88, "H–O, forming": 1.19, "Si–O, forming": 1.64}, "reaction_energy_with_the_by_product_in_the_gas_eV": {"r²SCAN+rVV10": -0.8, "rev-vdW-DF2": -0.69, "optB88-vdW": -0.84, "HSE06-D3(BJ)": -0.94, "ωB97M-V": -0.83, "spread": "0.25 eV (31%)"}, "the_same_with_the_product_settled_to_a_lower_form_which_the_rates_do_not_use_eV": {"r²SCAN+rVV10": -1.09, "rev-vdW-DF2": -0.87, "optB88-vdW": -1.13, "HSE06-D3(BJ)": -1.22, "ωB97M-V": -1.2, "spread": "0.35 eV (32%)"}, "desorption_barrier_of_the_by_product_eV": {"r²SCAN+rVV10": 1.14, "rev-vdW-DF2": 1.02, "optB88-vdW": 1.12, "HSE06-D3(BJ)": 1.05, "ωB97M-V": 1.12, "spread": "0.12 eV (11%)"}, "vibrations": "calculated", "log10_prefactor_per_second_at_250_C": 10.9}, "other_reactions": [{"equation": "Si(nPr)(OMe)₃ → Si(nPr)(OMe)₂* + OMe*, with further changes of bonds", "r²SCAN+rVV10": {"reaction_energy_eV": -1.93}, "notes_on_the_results": {"doubts": ["At 250 °C its product mostly falls back.", "Bonds other than its own changed too, and the energies include that.", "A path with a saddle 0.19 eV lower was passed over, for its poorer product or its other stages."]}}]}}, "inhibitor_layers": {"Cu(111)": {"form": "a layer of SiC₆H₁₅O₃ from Si(nPr)(OMe)₃, held by C–Cu and O–Cu bonds (Si(nPr)(OMe)₃ → SiC₆H₁₅O₃* + ½ H₂)", "molecules_in_the_cell": 3, "molecules_per_nm2": 2.0, "height_Å": 6.2, "bonds_to_the_face": {"C–Cu": {"for_each_molecule": 1.0, "mean_Å": 2.05}}, "share_of_the_face_hidden_from_above": 0.94, "widest_opening_from_above_Å": 1.5, "widest_opening_with_one_missing_Å": 4.8, "energy_of_adding_the_first_eV": {"r²SCAN+rVV10": -0.35, "rev-vdW-DF2": 0.07, "optB88-vdW": -0.09, "spread": "0.42 eV (120%)"}, "notes_on_the_results": {"doubts": ["By r²SCAN+rVV10 this form wouldn't be taken up in 100 s at 100 Pa and then stay for a second, between 100 and 300 °C, so the layer may not form.", "At 200 °C, with the inhibitor at 100 Pa and what it gives off at 0.1 Pa, this layer's free energy is about 1.4 eV a cell above that of the clean face, by r²SCAN+rVV10 and a lone molecule's thermal terms. So it would fill only with more of the inhibitor, or less of that gas."]}}, "HfO₂": {"form": "a layer of SiC₅H₁₃O₂ from Si(nPr)(OMe)₃, held by Si–O bonds, in place of some of the face's H (Si(nPr)(OMe)₃ + H* → SiC₅H₁₃O₂* + CH₄O)", "molecules_in_the_cell": 3, "molecules_per_nm2": 2.5, "height_Å": 4.5, "bonds_to_the_face": {"Si–O": {"for_each_molecule": 1.0, "mean_Å": 1.61}, "O–Hf": {"for_each_molecule": 0.7, "mean_Å": 2.52}}, "hydrogen_bonds": {"the face's O–H to its O": {"for_each_molecule": 0.7, "mean_Å": 1.82}}, "share_of_the_face_hidden_from_above": 0.96, "widest_opening_from_above_Å": 1.4, "widest_opening_with_one_missing_Å": 4.1, "face's_protons_left_in_the_cell": {"O–H": 5}, "energy_of_adding_the_first_eV": {"r²SCAN+rVV10": -1.0, "rev-vdW-DF2": -0.85, "optB88-vdW": -1.1, "HSE06-D3(BJ)": -1.19, "ωB97M-V": -1.07, "spread": "0.34 eV (34%)"}, "loss_by_heat": {"equation": "C₅H₁₃O₃Si* + H* → C₅H₁₄O₃Si", "doubts": ["Some of these results are doubtful; see the notes after them."], "note": "In r²SCAN+rVV10 its top is crossed far faster than this, and the rate is set by the escape of what leaves.", "reaction_energy_with_the_by_product_adsorbed_eV": {"r²SCAN+rVV10": 1.12, "rev-vdW-DF2": 0.99, "optB88-vdW": 1.06, "HSE06-D3(BJ)": 1.07, "ωB97M-V": 1.21, "spread": "0.22 eV (20%)"}, "reaction_energy_with_the_by_product_in_the_gas_eV": {"r²SCAN+rVV10": 2.25, "rev-vdW-DF2": 1.91, "optB88-vdW": 2.3, "HSE06-D3(BJ)": 2.2, "ωB97M-V": 2.36, "spread": "0.45 eV (20%)"}, "vibrations": "calculated", "log10_rate_per_molecule_per_second": {"r²SCAN+rVV10": [-3.9, 1.1, 4.4], "rev-vdW-DF2": [0.2, 4.3, 6.5], "optB88-vdW": [-4.5, 0.5, 3.9], "HSE06-D3(BJ)": [-3.2, 1.6, 4.8], "ωB97M-V": [-5.2, 0.0, 3.4], "spread": [5.4, 4.3, 3.1]}, "notes_on_the_results": {"doubts": ["A stretch of its way has no located saddle, and a higher one may lie there.", "The layer is crowded, in that its weakest molecule gains 0.5 eV less than a lone one in r²SCAN+rVV10. Any one molecule's loss can relieve that, so a fast loss may only thin the layer."]}}, "loss_by_H₂O": {"equation": "C₅H₁₃O₃Si* + H₂O → C₅H₁₄O₃Si + OH*", "doubts": ["Some of these results are doubtful; see the notes after them."], "reaction_energy_with_the_by_product_in_the_gas_eV": {"r²SCAN+rVV10": 0.92, "rev-vdW-DF2": 0.76, "optB88-vdW": 1.06, "HSE06-D3(BJ)": 0.99, "ωB97M-V": 1.02, "spread": "0.30 eV (33%)"}, "vibrations": "calculated", "log10_rate_per_molecule_per_second": {"r²SCAN+rVV10": [-0.5, -0.1, 0.2], "rev-vdW-DF2": [-1.5, -0.9, -0.6], "optB88-vdW": [-1.6, -0.5, -0.2], "HSE06-D3(BJ)": [-1.9, -1.3, -0.9], "ωB97M-V": [-1.8, -1.2, -0.7], "spread": [1.4, 1.2, 1.1]}, "notes_on_the_results": {"doubts": ["The layer is crowded, in that its weakest molecule gains 0.5 eV less than a lone one in r²SCAN+rVV10. Any one molecule's loss can relieve that, so a fast loss may only thin the layer."]}}}}, "precursor_on_a_full_layer": {"Cu(111)": "It wasn't calculated, since this layer isn't shown to stay at any of these temperatures, by any of the methods.", "HfO₂": {"note": "These take the layer as given, though r²SCAN+rVV10 doesn't show it to stay at 250 or 350 °C.", "cell": "1.19 nm², with 165 atoms in the slab and its layer, 1×1 k-points and a cutoff of 540 eV", "not_searched": ["The clean face's reaction Hf(MeCp)₂Me(OMe) → Hf(MeCp)₂(OMe)* + Me* wasn't searched here."], "whole_molecule": {"held_by": "no bond or hydrogen bond, going by distances", "shortest_distances_Å": {"its H to an inhibitor's H": 2.08}, "height_of_its_Hf_above_the_undisturbed_layer's_highest_heavy_atom_Å": 1.8, "bader_charge_of_the_bound_molecule_e": 0.01, "binding_energy_eV": {"r²SCAN+rVV10": -0.83, "rev-vdW-DF2": -0.72, "optB88-vdW": -1.1, "HSE06-D3(BJ)": -0.84, "ωB97M-V": -0.98, "spread": "0.38 eV (46%)"}, "vibrations": "estimated", "desorption": {"log10_prefactor_per_second_at_250_C": 18.8, "log10_rate_constant_per_second": {"r²SCAN+rVV10": [10.2, 11.8, 12.9], "rev-vdW-DF2": [11.5, 12.9, "at once"], "optB88-vdW": [7.0, 9.3, 10.8], "HSE06-D3(BJ)": [10.0, 11.7, 12.8], "ωB97M-V": [8.4, 10.4, 11.7], "spread": [4.5, 3.6, null]}}}}}, "precursor_on_a_layer_with_one_molecule_missing": {"Cu(111)": "It wasn't calculated, since this layer isn't shown to stay at any of these temperatures, by any of the methods.", "HfO₂": {"note": "These take the layer as given, though r²SCAN+rVV10 doesn't show it to stay at 250 or 350 °C.", "cell": "1.19 nm², with 145 atoms in the slab and its layer, 1×1 k-points and a cutoff of 540 eV", "not_searched": ["The clean face's reaction Hf(MeCp)₂Me(OMe) → Hf(MeCp)₂(OMe)* + Me* wasn't searched here."], "whole_molecule": {"held_by": "no bond or hydrogen bond, going by distances", "shortest_distances_Å": {"its H to the face's O": 2.34}, "height_of_its_Hf_above_the_undisturbed_layer's_highest_heavy_atom_Å": 0.6, "bader_charge_of_the_bound_molecule_e": 0.0, "binding_energy_eV": {"r²SCAN+rVV10": -1.11, "rev-vdW-DF2": -0.97, "optB88-vdW": -1.37, "HSE06-D3(BJ)": -1.21, "ωB97M-V": -1.27, "spread": "0.40 eV (36%)"}, "vibrations": "estimated", "desorption": {"log10_prefactor_per_second_at_250_C": 18.8, "log10_rate_constant_per_second": {"r²SCAN+rVV10": [6.9, 9.2, 10.7], "rev-vdW-DF2": [8.5, 10.5, 11.8], "optB88-vdW": [3.8, 6.6, 8.6], "HSE06-D3(BJ)": [5.7, 8.2, 9.9], "ωB97M-V": [4.9, 7.6, 9.4], "spread": [4.7, 3.9, 3.2]}}}, "other_reactions": [{"equation": "O–H* + Hf(MeCp)₂Me(OMe) → O–Hf(MeCp)₂(OMe)* + CH₄", "doubts": ["Some of these results are doubtful; see the notes after them."], "r²SCAN+rVV10": {"reaction_energy_with_the_by_product_in_the_gas_eV": -1.31}, "notes_on_the_results": {"doubts": ["Other bonds changed too, or an inhibitor was pushed up, and the energies include that."]}}, {"equation": "O–[C₅H₁₃O₂Si]* + Hf(MeCp)₂Me(OMe) → O–Hf(MeCp)₂(OMe)* + [C₅H₁₃O₂Si]Me*, where the inhibitor's group is in square brackets", "doubts": ["Some of these results are doubtful; see the notes after them."], "r²SCAN+rVV10": {"reaction_energy_eV": 0.05}, "notes_on_the_results": {"doubts": ["At 250 °C its product mostly falls back.", "Its saddle wasn't followed down to the reactants and the products.", "Other bonds changed too, or an inhibitor was pushed up, and the energies include that."]}}]}}, "comparison": {"about": "These are calculated steps on ideal slabs, and no forecast of whether or where a film grows, even where the methods agree. A rule that we built on such steps called 22 of 50 published cases of selective deposition rightly (44%), where always saying “no selectivity” gets 25. What follows comes from the same states as the rates above. The precursor's uptake is how often an empty site gains it for at least a second. Where the bound molecule stays that long, every collision is assumed to count, less any that a calculated saddle before that state turns back. Otherwise it's the collisions times the chance of its likeliest reaction that leaves its central atom there. It has a range where a product can fall back or carry that atom off, or where the whole molecule, if it ignored its neighbours, would fill most sites but leaves within a second, as the further step that uses that state up takes a second or no time. Where r²SCAN+rVV10 has a by-product leave within that second, its calculated exit is the further step, and gives no range. By our own criterion the inhibitor stays where a lone molecule takes the layer's form within 100 s at 100 Pa, and then can't return to the gas within a second. A form that loses an H to a metal, or an acidic one to a bare metallic nitride's N or a metal's adsorbed O (whose hop to the metal is assumed), stays instead unless it's over 0.2 eV uphill in free energy, with that H adsorbed or gone as H₂ at 0.1 Pa, and always where we lack the H's energy. The layer is then taken to be complete, unless heat removes one of its molecules, or takes one over the top of a scission on a metal (other than a β hydrogen's), within a second, which may only thin it, and the precursor then has no rate. Nor has it where a form that wouldn't last crosses such a top, or loses one of two fragments other than H, sooner than it returns to the gas. Otherwise, where no form stays the surface is taken to be clean, though a few molecules may still break there, and where only another form does, whose layer wasn't calculated, the precursor has no rate. A layer is full by our own cut-off on what a further molecule gains, and a missing molecule's site is as it was before the inhibitor came. Further bonds, cross-links and reactions of a molecule's leftover ligands are left out, and only a few sorts of loss were searched. A form that has given off a by-product is assumed not to return, though on a hydroxylated oxide it might, by taking a neighbouring OH's proton.", "the_inhibitor's_fate": {"Cu(111)": {"r²SCAN+rVV10": ["doesn't stay", "doesn't stay", "doesn't stay"], "rev-vdW-DF2": ["doesn't stay", "doesn't stay", "doesn't stay"], "optB88-vdW": ["doesn't stay", "doesn't stay", "doesn't stay"]}, "HfO₂": {"r²SCAN+rVV10": ["stays", "thins or decomposes", "thins or decomposes"], "rev-vdW-DF2": ["thins or decomposes", "thins or decomposes", "thins or decomposes"], "optB88-vdW": ["stays", "thins or decomposes", "thins or decomposes"], "HSE06-D3(BJ)": ["stays", "thins or decomposes", "thins or decomposes"], "ωB97M-V": ["stays", "stays", "thins or decomposes"]}}, "log10_of_the_precursor's_uptake_on_Cu(111)_over_that_on_HfO₂": {"without the inhibitor": {"r²SCAN+rVV10": ["-5.3 to 1.2", "-3.3 to 1.7", "-2.9 to 1.4"], "rev-vdW-DF2": ["-7.8 to 0.4", "-6.5 to 0.2", "-5.3 to 0.3"], "optB88-vdW": ["-10.3 to -1.0", "-9.7 to -0.9", "-6.5 to -0.9"], "spread": [5.0, 6.4, 3.6]}}, "at_250_C": {"the inhibitor": "By r²SCAN+rVV10, on Cu(111) the inhibitor doesn't stay, and on HfO₂ it thins or decomposes. On HfO₂ heat removes a better-held molecule of the layer in very roughly 10^-1 s (C₅H₁₃O₃Si* + H* → C₅H₁₄O₃Si, +2.2 eV), which may only thin it, as it's crowded. What that leaves can differ from the calculated gap. On HfO₂ H₂O removes a better-held molecule of the layer in about 10^0 s (C₅H₁₃O₃Si* + H₂O → C₅H₁₄O₃Si + OH*, +0.9 eV), which may only thin it, as it's crowded. What that leaves can differ from the calculated gap. By ωB97M-V, on HfO₂ it stays.", "without the inhibitor": "By r²SCAN+rVV10, on Cu(111) the precursor is taken up by reacting (Hf(MeCp)₂Me(OMe) → C₁₄H₁₉HfO* + H*, by C–H scission), at about 10^-2 s⁻¹, or at very roughly 10^3 s⁻¹ if the product of another path (Hf(MeCp)₂Me(OMe) → Hf(MeCp)₂(OMe)* + Me*), which can fall back, is used up at once. On Cu(111) that holds only if the H that it loses doesn't return. On HfO₂ the precursor is taken up by reacting (O–H* + Hf(MeCp)₂Me(OMe) → O–Hf(MeCp)₂Me* + MeOH), at about 10^1 s⁻¹. On HfO₂ that reaction may have an easier way than the one that is given, so the rate may be too low. Its calculated uptake is left undecided between the two by all 3 methods."}}}